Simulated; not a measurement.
{"formula": "Sr3Ca2(PO4)3F", "space_group": "P1", "property": "surface energy and band edges", "of": {"face": "(0 1 -1)", "terminations": ["Sr, with O at 0.61 Å beneath it as cut", "SrO, with O at 0.13 Å beneath it as cut"]}, "method": {"name": "r²SCAN on a slab", "program": "dft"}, "notes": ["The slab's two sides differ, so its energy and stress are their means, and any pair of numbers is in the order of the terminations.", "The slab is bare and stoichiometric. A learned potential (PET-OMat) chose its cut.", "The remaining notes are on the crystal's structure and ground state.", "The gap in r²SCAN is typically 20 to 30% too narrow, by our tests."], "caution": "Some of these results are doubtful; see the notes after them.", "structure": {"cell": {"a": 7.127, "b": 9.553, "c": 9.577, "alpha": 119.84, "beta": 90.12, "gamma": 90.12}, "sites": [["Sr", "1a", 0, 0, 0], ["Sr", "1a", -0.002, 0.7781, 0.2656], ["Sr", "1a", 0.2501, 0.3508, 0.92], ["Sr", "1a", 0.4962, 0.0334, 0.4917], ["Sr", "1a", 0.7506, 0.6848, 0.5826], ["Sr", "1a", 1.0061, 0.2757, 0.4914], ["Ca", "1a", 0.2522, 0.6954, 0.5829], ["Ca", "1a", 0.5054, 0.2616, 0.2432], ["Ca", "1a", 0.5008, 0.7635, 0.994], ["Ca", "1a", 0.7469, 0.3535, 0.9189], ["P", "1a", -0.0004, 0.0522, 0.6542], ["P", "1a", 0.005, 0.6193, 0.8806], ["P", "1a", 0.0064, 0.3863, 0.2226], ["P", "1a", 0.5064, 0.4157, 0.6178], ["P", "1a", 0.504, 0.9861, 0.8508], ["P", "1a", 0.5019, 0.6465, 0.2801], ["O", "1a", 0.0198, 0.6769, 0.7566], ["O", "1a", 0.0149, 0.869, 0.5892], ["O", "1a", 0.0248, 0.5103, 0.4036], ["O", "1a", 0.1804, 0.1174, 0.6188], ["O", "1a", 0.1857, 0.2828, 0.1603], ["O", "1a", 0.1832, 0.6658, 0.9867], ["O", "1a", 0.3284, 0.7566, 0.33], ["O", "1a", 0.3489, 0.3248, 0.4947], ["O", "1a", 0.3318, 0.9356, 0.9125], ["O", "1a", 0.4872, 0.9054, 0.6659], ["O", "1a", 0.471, 0.5995, 0.7086], ["O", "1a", 0.4881, 0.5436, 0.3636], ["O", "1a", 0.519, 0.1717, 0.9325], ["O", "1a", 0.5203, 0.3526, 0.7376], ["O", "1a", 0.5144, 0.5408, 0.0955], ["O", "1a", 0.6864, 0.3828, 0.5182], ["O", "1a", 0.6777, 0.9141, 0.8879], ["O", "1a", 0.6766, 0.7552, 0.3469], ["O", "1a", 0.8352, 0.0873, 0.572], ["O", "1a", 0.8383, 0.2729, 0.1941], ["O", "1a", 0.8341, 0.6983, 0.9914], ["O", "1a", 0.9708, 0.1429, 0.8384], ["O", "1a", 0.9821, 0.434, 0.7945], ["O", "1a", 0.9772, 0.4742, 0.1255], ["F", "1a", 0.0531, 0.0189, 0.256], ["F", "1a", 0.5343, 0.0112, 0.2254]], "relaxed_in": "r²SCAN", "starting_structure": "a calculated one from the Materials Project", "slab": {"atoms": 126, "thickness_A": 24.8, "surface_cell": {"a": 7.13, "b": 9.59, "gamma": 89.8}}}, "values": {"mean_surface_energy_J_per_m2": null, "ionisation_energy_eV": null, "electron_affinity_eV": null}, "ground_state": {"method": "r²SCAN", "program": "dft", "energy_above_hull_meV_per_atom": 4, "magnetic_order": "none"}, "notes_on_the_results": {"notes": ["As cut, the slab has an electric field inside, from a polar cut or from charge that passes between its sides, and it wasn't relaxed. Another termination of this face needn't have one. Such a field tilts a slab's levels, and makes its energy depend on its thickness. So its figures are unreliable, and none is given as a value.", "The cut breaks 17.6 Sr–O (2.50 to 2.79 Å), 4.4 Ca–O (2.37 to 2.75 Å) and 1.5 Sr–F (2.38 Å) bonds per nm², besides 1.5 Ca–O (3.07 Å) contacts, for the two new faces together."], "on_the_method": {"known_error": "None applies, since it gives no value."}}, "run_times": {"this_property": ["The learned potential PET-OMat, first guess at the structure, which DFT may not use (42 atoms): 21 s on 4 vCPUs (AMD EPYC).", "The learned potential PET-OMat, screening and relaxations of candidate slabs, 6 runs (at most 128 atoms): from 2.7 min (1 face) to 11 min (12 faces) on 16 vCPUs (AMD EPYC), summing to 28 min.", "r²SCAN single point, 12 runs: from 25 s (42 atoms, 3×3×3 k-mesh) to 3.0 min (126 atoms, 9 k-points, cell with vacuum) on 16 vCPUs, summing to 15 min.", "r²SCAN single point with band energies, 2 runs (42 atoms, bands at 1 k-point): 16 s (12 k-points) and 19 s (18 k-points) on 16 vCPUs (Intel Xeon).", "HSE06 single point (42 atoms, 12 k-points): 27 s on 16 vCPUs (AMD EPYC).", "Together these used 12 vCPU-hours.", "These runs were for 6 cuts of its faces together."]}}